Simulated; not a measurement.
{"formula": "La2CuO4", "space_group": "Cmce", "property": "vacancy", "of": {"defect": "O vacancy", "site": ["O", "8e", 0.25, 0.4901, 0.25], "charge": 0}, "method": {"name": "r²SCAN supercell, relaxed in a fixed cell", "program": "dft", "known_error": "In 25 pure metals the vacancy's energy was 0.3 eV from the measured one on average and up to 1.1 eV off, and O's in twelve oxides 0.8 eV and up to 1.9; no alloy or metallic compound was checked, and of magnetic compounds only two oxides, whose O vacancies were 0.3 and 0.9 eV too high."}, "notes": ["It is in an antiferromagnetic supercell of 84 atoms that repeats every 10.9 Å.", "In the compound the chemical potential of O is at most its element's, and wherever it is lower, the vacancy costs less by as much.", "Only the neutral defect was calculated, though in a crystal with a gap a charged one may cost less.", "An element's sites are numbered in the order in which the structure lists them.", "The remaining notes are on the crystal's structure and ground state.", "A real form can lie above another if it is made at high pressure or temperature. DFT can also misrank two forms, as r²SCAN puts rutile above anatase, and hcp Co above bcc.", "r²SCAN can choose the wrong magnetic order, or give one to a crystal that really has none."], "caution": "The crystal's structure or ground state is in some doubt; see the notes after the results.", "values": {"formation_energy_with_its_atom_put_in_its_element_eV": 3.22, "the_same_with_no_atom_moved_eV": 3.79, "element_as": "O₂ molecules", "change_of_net_moment_muB": 0.0}, "structure": {"cell": {"a": 5.324, "b": 13.143, "c": 5.454}, "sites": [["La", "8f", 0, 0.1389, 0.4888], ["Cu", "4a", 0, 0, 0], ["O", "8e", 0.25, 0.4901, 0.25], ["O", "8f", 0, 0.1856, 0.0517]], "relaxed_in": "r²SCAN", "starting_structure": "a measured one from the Crystallography Open Database"}, "ground_state": {"method": "r²SCAN", "program": "dft", "energy_above_hull_meV_per_atom": 25, "magnetic_order": "antiferromagnetic"}, "notes_on_the_results": {"notes": ["Of the sites that DFT relaxed, the cheapest is O1.", "Relaxing moves the nearest atoms: 2 Cu by 0.21 Å inwards on average. The only distance that shortens by 0.4 Å or more, to under 3.6 Å, is Cu–Cu, from 3.81 to 3.39 Å.", "The crystal's gap in r²SCAN is 0.88 eV, and the vacancy leaves 2.0 electrons in it, about 0.3 eV above the valence band.", "A learned potential (PET-OMat) gave DFT its first guess, and found no other low minimum by pushing the atoms around this vacancy. A further site was relaxed only with that potential, which puts O2 higher, though it can misrank them.", "The remaining notes are on the crystal's structure and ground state.", "The crystal lies 25 meV per atom above another structure of this formula, one from the Materials Project in space group I4/mmm.", "Without a U, the gap in r²SCAN of a compound with moments on an open d shell can be several times too narrow."]}, "run_times": {"this_property": ["The learned potential PET-OMat, relaxations of a supercell with a vacancy (83 atoms, 2 defect positions): 43 s on 16 vCPUs (Intel Xeon).", "r²SCAN relaxation in a fixed cell, 2 runs (16 k-points, spin-polarised): 3.5 min (84 atoms, 4 steps) and 3.9 min (83 atoms, 5 steps) on 16 vCPUs (AMD EPYC).", "r²SCAN single point, 3 runs (spin-polarised): from 17 s (14 atoms, 270 k-points) to 8.6 min (83 atoms, 45 k-points) on 16 vCPUs (AMD EPYC), summing to 12 min.", "r²SCAN single point (14 atoms, 96 k-points, spin-polarised): 25 s on 4 vCPUs (AMD EPYC).", "Together these used 5.4 vCPU-hours.", "Its runs, timed or not, include those on the perfect crystal, but not any shared ones behind its element's energy."]}}